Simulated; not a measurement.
{"formula": "Hf3GeO8", "space_group": "I-42m", "property": "point defect", "of": {"defect": "Nb on Hf's site", "site": ["Hf", "4d", 0, 0.5, 0.25]}, "method": {"name": "HSE06 supercell at one k-point, with the atoms held where r²SCAN left them after a search in PBEsol, and corrected for its size", "program": "VASP 6.6.1, with our DFT code for the band gap and the permittivities, and pydefect 0.10.1 for the correction", "known_error": "Twenty donors' levels were 0.13 eV from measured ones on average, but the eight deeper than 0.1 eV were 0.3 off and the worst 1.2."}, "notes": ["Where Nb has a partly filled d or f shell, its levels are less sure, since its structures and spins are r²SCAN's, and a hybrid too can misplace such a shell.", "Each charge's spin was chosen in PBEsol, at a k-point that splits degenerate levels, so a higher one may be the true one. Only the nearest neighbours are listed, so longer bonds may be left out.", "The remaining notes are on the crystal's structure and ground state.", "The gap in r²SCAN is typically 20 to 30% too narrow, by our tests."], "caution": "Some of these results are doubtful; see the notes after them.", "values": {"host_band_gap_eV": 6.38, "stable_charges": null, "transition_levels": [{"charges": "+1/0", "above_valence_band_eV": 3.77, "below_conduction_band_eV": 2.62}, {"charges": "0/-1", "above_valence_band_eV": 4.42, "below_conduction_band_eV": 1.97}, {"charges": "-1/-3", "above_valence_band_eV": null, "below_conduction_band_eV": null}]}, "structure": {"cell": {"a": 4.984, "c": 10.442}, "sites": [["Hf", "2a", 0, 0, 0], ["Hf", "4d", 0, 0.5, 0.25], ["Ge", "2b", 0, 0, 0.5], ["O", "8i", 0.1966, 0.1966, 0.1599], ["O", "8i", 0.2148, 0.2148, 0.4113]], "relaxed_in": "r²SCAN", "starting_structure": "a calculated one from the Materials Project"}, "ground_state": {"method": "r²SCAN", "program": "our DFT code", "energy_above_hull_meV_per_atom": 12, "magnetic_order": "none"}, "notes_on_the_results": {"notes": ["Charges from +1 to −3 were calculated, in a supercell of 60 atoms whose images lie 9.5 Å apart. There, at one mean-value k-point, away from Γ, VASP relaxed 19 defect structures with PBEsol, and then, with r²SCAN, the best at each charge that the defect held. A relaxation stops, often at its first step in the second functional, once it is predicted to gain under 4 meV more in the first or 8 meV in the second, and that gain is counted. One that runs out of steps may have up to 50 meV left. The size correction (after Kumagai and Oba) uses a static permittivity of 15 to 26 by axis. Of two sites it is on the one that is lowest at a charge of +1, by 0.53 eV in PBEsol. Its other charges were started only there, and on another site its levels may differ.", "VASP then ran HSE06 on five of the defect's structures and on the perfect cell, with the atoms held. Those are the states that were stable in r²SCAN or might become so, and the hybrid hasn't tested any other charge. The valence-band top is the perfect cell's highest level, moved by r²SCAN's step from its k-point to the true top, and the gap of 6.4 eV is HSE06's by our DFT code. These values leave out spin–orbit coupling, which narrows the ground state's gap by 0.04 eV.", "The study in r²SCAN has these doubts. At a charge of −3, but for the move of the conduction-band bottom to HSE06's, electrons are bound hardly more deeply than in the perfect crystal, if at all, and may lie on the host. So that charge isn't counted. Whether a charge more negative than −1 is stable isn't known, since that turns on an energy that this method can't give. The hybrid ran only on its structures, so a level beside a charge of −3 isn't settled here either.", "As the Fermi level rises through the gap, the defect's charge seems to go from +1 to 0, then −1, then −3. (+1/0) lies 3.77 eV above the valence-band top and 2.62 eV below the conduction-band bottom. (0/−1) lies 4.42 eV above the valence-band top and 1.97 eV below the conduction-band bottom. (−1/−3) isn't settled, and came out 5.40 eV above the valence-band top and 0.98 eV below the conduction-band bottom. It takes more than one electron at once (negative U), and there the charge −2 lies 0.64 eV higher.", "Counting from the valence-band top, the study from r²SCAN's energies, in the same gap, has (+1/0) at 3.90 eV; (0/−1) at 4.45 eV; (−1/−3) at 5.39 eV. Not all of that study's levels are settled.", "At a charge of +1, it has 8 O at 1.94 to 2.48 Å, where Hf had 8 O at 2.03 to 2.45 Å. At a charge of 0, with one unpaired electron and 93% of the atoms' spin on one Nb, it has 8 O at 2.01 to 2.55 Å, where Hf had 8 O at 2.03 to 2.45 Å. At a charge of −1, with two unpaired electrons and 93% of the atoms' spin on one Nb, it has 8 O at 2.13 to 2.48 Å, where Hf had 8 O at 2.03 to 2.45 Å. At a charge of −3, with two unpaired electrons and 92% of the atoms' spin on one Nb, it has 8 O at 2.11 to 2.53 Å, where Hf had 8 O at 2.03 to 2.45 Å.", "HSE06 often makes so wide a gap too narrow, by a few tenths of an eV or, in the widest, by over 2 eV, so levels may lie further from one edge or both than is given, and one just inside the true gap may be missed."]}, "run_times": {"this_property": ["Our DFT code, HSE06 single point with band energies (12 atoms, 75 k-points, bands at 6 k-points): 70 s on 16 vCPUs (AMD EPYC).", "Our DFT code, r²SCAN single point with band energies (12 atoms, 147 k-points, bands at 4 k-points): 12 s on 4 vCPUs (Intel Xeon Platinum 8259CL).", "Our DFT code, r²SCAN DFPT Γ-point phonons, permittivity and Born charges with their ground state (12 atoms, 75 k-points, further k-points of its own for the field's response): 65 s on 4 vCPUs (Intel Xeon 6975P-C).", "pydefect, finite-size charge corrections, 25 runs: 1 to 4 s each on 4 vCPUs, summing to 68 s.", "Its runs, timed or not, include those on the perfect crystal, and the semilocal search for the defect's structures."]}}